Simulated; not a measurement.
{"formula": "NaU(SO4)2·H2O", "space_group": "P3_221", "property": "refractive index and optical absorption", "method": {"name": "r²SCAN+U by independent particles, moved to HSE06's gap, without excitons, local fields, phonons or spin–orbit coupling", "program": "dft", "known_error": "We have no test on magnets, and in our tests on 54 other crystals with direct gaps over 1.2 eV, it missed the refractive index measured below the gap by 3% on average."}, "notes": ["In a magnet one shift for all transitions is crude, and those within an ion's own shell, which colour many such crystals, are missing. With uranium, spin–orbit coupling could lower the edge by anything from almost nothing to about 1.2 eV, and no value from this spectrum is corrected for that. If p, d or f levels of uranium form a band edge, spin–orbit coupling mixes them, which can brighten a weak or forbidden transition, though not one that parity forbids. r²SCAN+U misplaces the f levels of uranium, so the transitions from or to them are unreliable.", "Spin–orbit coupling, which is left out, splits a partly filled f shell, and may change the gap and this spectrum markedly.", "The onsets share the error of HSE06's gap. We have no test on such magnets, and in our tests on four magnetic dioxides of actinides HSE06 missed the measured gap by 0.3 eV on average.", "The remaining notes are on the crystal's structure and ground state.", "The ground state's moments on uranium are the spins alone, without the orbital moments that spin–orbit coupling brings. The real moments on uranium, and their order, may be quite different, or they may vanish.", "In our tests on UO₂, CeO₂ and CeF₃, the gap in r²SCAN+U was about 1 to 3 eV too narrow (against the measured gaps in Chen and Kaltsoyannis, J. Phys. Chem. C 126, 11426, 2022; Lukens et al., Chemical Science, 2023; and Itoh et al., Journal of Luminescence, 2009).", "With spin–orbit coupling a gap in r²SCAN+U is usually too narrow, so it needn't be nearer the real one than the gap without.", "r²SCAN+U can choose the wrong magnetic order, or give one to a crystal that really has none."], "caution": "The crystal's structure or ground state is in some doubt; see the notes after the results.", "values": {"refractive_index_at_long_wavelengths": 1.65, "electronic_permittivity": 2.72, "refractive_index_at_589_nm": 1.67, "refractive_index_at_589_nm_by_polarisation": {"across c": 1.66, "along c": 1.68}, "birefringence_at_long_wavelengths": 0.021, "birefringence_at_589_nm": 0.019, "abbe_number": 42, "onset_of_direct_absorption_at_1_per_μm_eV": 3.45, "onset_above_band_gap_eV": 0.05, "onset_of_direct_absorption_at_10_per_μm_eV": 4.78, "direct_absorption_at_589_nm_per_μm": 0, "efficiency_of_an_ideal_solar_cell_0.5_μm_thick_by_direct_absorption_percent": 1.2}, "structure": {"cell": {"a": 7.071, "c": 12.878}, "sites": [["Na", "3a", 0.4736, 0, "2/3"], ["U", "3b", 0.4342, 0, "1/6"], ["H", "6c", 0.0463, 0.1001, 0.1304], ["S", "6c", 0.0109, 0.4525, 0.5865], ["O", "3b", 0.0786, 0, "1/6"], ["O", "6c", 0.1204, 0.6166, 0.155], ["O", "6c", 0.1313, 0.3905, 0.0146], ["O", "6c", 0.1309, 0.6376, 0.6592], ["O", "6c", 0.1622, 0.4079, 0.5263]], "relaxed_in": "r²SCAN+U (U = 1 eV on uranium)", "starting_structure": "a measured one from the Crystallography Open Database"}, "ground_state": {"method": "r²SCAN+U", "program": "dft", "energy_above_hull_meV_per_atom": 14, "magnetic_order": "ferromagnetic", "kind_of_order_is_decided_in_this_method": false}, "notes_on_the_results": {"notes": ["Every transition is moved up by 0.78 eV, which makes the least direct gap 3.42 eV, as in HSE06. The band gap in HSE06 is 3.40 eV, and without phonons nothing is absorbed between the two.", "The transition across r²SCAN+U's least direct gap, at Γ, is weak: its Kane energy 2|p|²/m is 0.01 eV, as a mean over polarisations (0.00 across c and 0.03 along c). That is summed over the 8 transitions within about 0.03 eV of the lowest. No transition at that point up to 3.0 eV higher has a mean Kane energy of 1 eV.", "The polarisations' onsets lie close together: their spread, from where one reaches 1 per μm to where all do, is 0.01 eV.", "Up to 10 eV, the mean ε₂, smoothed by 0.1 eV, has peaks of 0.25 at 3.6 eV, 0.71 at 5.0 eV, 0.30 at 6.4 eV and 2.4 at 9.5 eV.", "The remaining notes are on the crystal's structure and ground state.", "The magnetic order is undecided, since the lowest states are too close to rank with confidence.", "The ground state's band edges weren't searched for again with spin–orbit coupling, so its gap with that may be too wide."]}, "run_times": {"this_property": ["HSE06 single point with band energies, 2 runs (45 atoms, 18 k-points, bands at 3 k-points, spin-polarised): 7.3 to 9.4 min each on 32 vCPUs (AMD EPYC).", "PBEsol+U single point, 2 runs (45 atoms, 9 k-points, spin-polarised): 32 s to 1.7 min each on 4 vCPUs (AMD EPYC).", "PBEsol+U search for the lowest filling of the orbitals (45 atoms, 9 k-points, spin-polarised, light settings): 3.8 min on 4 vCPUs (AMD EPYC).", "r²SCAN+U single point with independent-particle optics, 2 runs (45 atoms, 108 k-points, spin-polarised): 3.2 min (1 k-point for the optics, 104 empty bands) and 57 min (160 empty bands, k·p interpolation between the k-points) on 16 vCPUs (AMD EPYC).", "Together these used 25 vCPU-hours."]}}